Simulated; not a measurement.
{"formula": "NpSn2F8", "space_group": "C2/m", "property": "effective masses", "method": {"name": "r²SCAN+rVV10 without spin–orbit coupling or phonons, as the bare bands' conductivity masses, averaged over each edge's carriers at 300 K", "program": "The DFT code and BoltzTraP2 26.3.1"}, "notes": ["A carrier's mass is the harmonic mean over directions.", "The distance to the next band is the least at one k-point, among the states within 0.1 eV of the edge.", "A density-of-states mass is that of one band with both spins which would hold as many carriers.", "The moments are held in their order, which a real crystal may have lost at 300 K. Another order, even of nearly the same energy, can halve or double a heavy mass.", "Values are capped at 50 mₑ. A heavier mass is only rough, and the interpolation's noise can make it far too light.", "In reality an actinide's 5f bands are much changed by spin–orbit coupling and by correlation, which are left out, so the figures for any edge that is made of them are only a rough guide.", "Coordinates of k are in the reciprocal axes of the conventional cell.", "The remaining notes are on the crystal's structure and ground state.", "A partly filled 5f shell has several states in r²SCAN, and a calculation can end in one that is up to 0.1 eV per atom above the lowest, with another gap and another ranking of the magnetic orders.", "The ground state's moments on neptunium are the spins alone, without the orbital moments that spin–orbit coupling brings. The real moments on neptunium, and their order, may be quite different, or they may vanish.", "r²SCAN puts the filled 5f levels of neptunium too high and the empty ones too low, so the real gap may be much wider than r²SCAN's, as it was by 1.5 to 2 eV in our tests of three dioxides.", "With spin–orbit coupling a gap in r²SCAN+rVV10 is usually too narrow, so it needn't be nearer the real one than the gap without.", "r²SCAN+rVV10 can choose the wrong magnetic order, or give one to a crystal that really has none."], "caution": "Some of these results are doubtful; see the notes after them.", "values": {"electron_mass_mₑ": 33, "electron_masses_by_direction_mₑ": {"along b": 12, "at 9° from a": "over 50", "at 9° from the normal to the ab plane": "over 50"}, "electron_density_of_states_mass_mₑ": 16, "effective_density_of_conduction_states_at_300_K_per_cm3": 1.5e+21, "conduction_bottom_at": "zone-boundary point k = (0.5, 0.5, 0)", "distance_to_the_next_conduction_band_of_its_spin_eV": 0.06, "distance_to_the_conduction_bottom_of_the_other_spin_eV": 0.91, "hole_mass_mₑ": 4.5, "hole_masses_by_direction_mₑ": {"along c": 2.7, "along b": 3.4, "normal to the bc plane": "over 50"}, "hole_density_of_states_mass_mₑ": 4.2, "effective_density_of_valence_states_at_300_K_per_cm3": 2.2e+20, "valence_top_at": "zone-boundary point k = (0.5, 0.5, −0.5)", "distance_to_the_next_valence_band_of_its_spin_eV": 0.11, "distance_to_the_valence_top_of_the_other_spin_eV": 0.78}, "structure": {"cell": {"a": 14.793, "b": 4.006, "c": 5.718, "beta": 112.56}, "sites": [["Np", "2a", 0, 0, 0], ["Sn", "4i", 0.3216, 0, 0.3484], ["F", "4i", 0.0992, 0, 0.4193], ["F", "4i", 0.1405, 0, 0.9688], ["F", "4i", 0.2863, 0, 0.676], ["F", "4i", 0.5048, 0, 0.7909]], "relaxed_in": "r²SCAN+rVV10", "starting_structure": "a calculated one from the Alexandria database"}, "ground_state": {"method": "r²SCAN+rVV10", "program": "dft", "energy_above_hull_meV_per_atom": 51, "magnetic_order": "ferromagnetic", "kind_of_order_is_decided_in_this_method": false}, "notes_on_the_results": {"notes": ["The conduction band comes within 0.02 eV of its bottom at the zone-boundary point k = (0.5, 0.5, −0.5) too.", "Electrons, whose edge lies at the zone-boundary point k = (0.5, 0.5, 0): 12.3 mₑ along b, 160 at 9° from a and 450 at 9° from the normal to the ab plane, with a harmonic mean of 33.5. Their band comes within 0.02 eV of that edge at the zone-boundary point k = (0.5, 0.5, −0.5), where the gap counts as direct. Their density-of-states mass, that of one band with both spins which would hold as many carriers as all their valleys do, is 15.5 mₑ. At the edge's own wavevector, the next band of its spin lies 0.17 eV higher. Among the states within 0.1 eV of the edge, that vertical distance falls to about 0.06 eV. The other spin's edge lies about 0.91 eV higher.", "Holes, whose edge lies at the zone-boundary point k = (0.5, 0.5, −0.5): 2.73 mₑ along c, 3.43 along b and 82 normal to the bc plane, with a harmonic mean of 4.48. Their density-of-states mass, that of one band with both spins which would hold as many carriers as all their valleys do, is 4.23 mₑ. At the edge's own wavevector, the next band of its spin lies 0.27 eV lower. Among the states within 0.1 eV of the edge, that vertical distance falls to about 0.11 eV. The other spin's edge lies about 0.78 eV lower.", "The gap of these bands, 1.38 eV, is well under HSE06's, 3.31, so their edges may be other states than the real ones, or have other shapes.", "The remaining notes are on the crystal's structure and ground state.", "The magnetic order is undecided, since the lowest states are too close to rank with confidence.", "The gap depends on the order: in r²SCAN+rVV10 and on the same k-points, another state, with opposed spins and no net moment, has a gap that is 0.08 eV wider."], "on_the_method": {"known_error": "We have no test on magnets or on bands as narrow as its electrons' and holes', whose masses depend strongly on the functional, and whose real carriers often hop as small polarons."}}, "run_times": {"this_property": ["r²SCAN+rVV10 single point with band energies, 5 runs (11 atoms, 360 k-points, spin-polarised): from 31 s (bands at 174 k-points) to 85 s (bands at 320 k-points) on 16 vCPUs, summing to 4.0 min.", "BoltzTraP2, band interpolation and Boltzmann transport (11 atoms, 6 bands, 228 irreducible k-points): 5 s on 4 vCPUs (AMD EPYC).", "Together these used 65 vCPU-minutes."]}}